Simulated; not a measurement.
{"formula": "LiZn2V3O8", "space_group": "C2/c", "property": "electric field gradients and quadrupole couplings", "method": {"name": "r²SCAN+U (U = 1 eV on V)", "program": "dft", "known_error": "In our tests on 74 crystals, none a known magnet or with a U, 83 quadrupole couplings lay typically 10% from the measured ones, but small ones can be far off, and in four salts with nearly degenerate d orbitals Fe's Mössbauer splittings were mostly 1.6 to 3 times too large."}, "notes": ["The gradients are for atoms at rest. Vzz is the tensor's principal value of largest size. A coupling is the size of eQVzz/h, for the isotope's tabulated quadrupole moment Q (Stone, IAEA, INDC(NDS)-0833, 2021). A site's number counts its element's sites in the structure's order.", "The gradients are those of the magnetic state, whose order, uneven filling of the orbitals or slight distortion can give a site a gradient or an asymmetry that the structure's symmetry forbids. Where it makes a site's atoms differ, the largest is given. An NQR line leaves out the hyperfine field of that order, which would split it.", "The remaining notes are on the crystal's structure and ground state.", "In our tests on oxides, the gap in r²SCAN with a U missed measured ones by 0.5 eV on average, and was about as often too wide as too narrow.", "r²SCAN+U can choose the wrong magnetic order, or give one to a crystal that really has none."], "caution": "Some of these results are doubtful; see the notes after them.", "values": {"sites": {"Li": {"Vzz_1e21_V_per_m2": 0.043, "asymmetry": 0.83, "isotope": "7Li", "quadrupole_coupling_size_MHz": 0.041, "highest_NQR_line_MHz": 0.023}, "Zn": {"Vzz_1e21_V_per_m2": -1.6, "asymmetry": 0.72, "isotope": "67Zn", "quadrupole_coupling_size_MHz": 4.72, "highest_NQR_line_MHz": 1.31}, "V1": {"Vzz_1e21_V_per_m2": -5.24, "asymmetry": 0.55, "Vzz_axis": "at 72° to its shortest bond (to O)", "isotope": "51V", "quadrupole_coupling_size_MHz": 6.59, "highest_NQR_line_MHz": 1.37}, "V2": {"Vzz_1e21_V_per_m2": 5.63, "asymmetry": 0.99, "isotope": "51V", "quadrupole_coupling_size_MHz": 7.07, "highest_NQR_line_MHz": 1.36}, "O1": {"Vzz_1e21_V_per_m2": 1.96, "asymmetry": 0.37, "isotope": "17O", "quadrupole_coupling_size_MHz": 1.21, "highest_NQR_line_MHz": 0.354}, "O2": {"Vzz_1e21_V_per_m2": -3.11, "asymmetry": 0.86, "isotope": "17O", "quadrupole_coupling_size_MHz": 1.93, "highest_NQR_line_MHz": 0.521}, "O3": {"Vzz_1e21_V_per_m2": -2.96, "asymmetry": 0.98, "isotope": "17O", "quadrupole_coupling_size_MHz": 1.83, "highest_NQR_line_MHz": 0.487}, "O4": {"Vzz_1e21_V_per_m2": 3.09, "asymmetry": 0.72, "isotope": "17O", "quadrupole_coupling_size_MHz": 1.91, "highest_NQR_line_MHz": 0.53}}}, "structure": {"cell": {"a": 10.148, "b": 5.897, "c": 10.09, "beta": 108.67}, "sites": [["Li", "4e", 0, 0.7445, 0.25], ["Zn", "8f", 0.0686, 0.25, 0.4397], ["V", "4c", 0.25, 0.25, 0], ["V", "8f", 0.2496, 0.4916, 0.2476], ["O", "8f", 0.1353, 0.2444, 0.1355], ["O", "8f", 0.1399, 0.0176, 0.8697], ["O", "8f", 0.1409, 0.2561, 0.6415], ["O", "8f", 0.1435, 0.4859, 0.8711]], "relaxed_in": "r²SCAN+U (U = 1 eV on V)", "starting_structure": "a calculated one from the Materials Project"}, "ground_state": {"method": "r²SCAN+U", "program": "dft", "energy_above_hull_meV_per_atom": 15, "magnetic_order": "antiferromagnetic", "kind_of_order_is_decided_in_this_method": false}, "notes_on_the_results": {"notes": ["By Löwdin's projections, V1's d orbitals hold 3.28 electrons, and dxy + dx²−y² − (dxz + dyz)/2 − dz² is −0.50, with z along the axis of Vzz; V2's d orbitals hold 3.16 electrons, and dxy + dx²−y² − (dxz + dyz)/2 − dz² is +0.51, with z along the axis of Vzz. These counts move charge from anions to cations, so they compare only between sites with like neighbours, and to about 0.03 electron. A positive imbalance makes Vzz more positive, but uneven p orbitals, which aren't counted, often outweigh it.", "Where the asymmetry is near 1, Vzz's sign and axis say little.", "The remaining notes are on the crystal's structure and ground state.", "The crystal's relaxation began in space group P1 with 28 atoms in the primitive cell, and ended within 0.03 Å of the higher symmetry of space group C2/c.", "The magnetic order is undecided, since the lowest states are too close to rank with confidence.", "The gap depends on the order: in r²SCAN+U and on the same k-points, another state, with a net moment of 4.0 μB per formula unit, has a gap that is 0.13 eV narrower.", "Against the structure on which the magnetic orders were first compared, the lowest one's relaxation shifts atoms by up to 0.11 Å.", "The electrons with a U may settle in several states, and this is the lowest that a search found in this cell."]}, "run_times": {"this_property": ["r²SCAN+U single point with electric field gradients (28 atoms, 168 k-points, spin-polarised): 79 s on 16 vCPUs (AMD EPYC).", "r²SCAN+U single point (28 atoms, 168 k-points, spin-polarised): 3.4 min on 16 vCPUs (Intel Xeon).", "Together these used 75 vCPU-minutes."]}}